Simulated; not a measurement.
{"formula": "MgHf2Mo", "space_group": "P4/mmm", "property": "optical response and colour of a metal", "method": {"name": "r²SCAN", "program": "dft", "known_error": "In our tests on 21 metals, its reflectance near 633 nm missed the measured one by 4 percentage points in the median, but by 19 to 28 in copper, TiN and AuAl₂, and in an earlier test by 38 in VN."}, "notes": ["The spectrum is that of independent particles, without local fields or spin–orbit coupling. The free electrons' damping isn't calculated, but taken as 0.1 eV. The transitions between bands are smeared by 0.1 eV, and their lifetimes, which would smooth peaks and dips, are left out.", "A reflectance is a flat surface's at normal incidence, and the colour is that of its mirror reflection in daylight. They and ε are means over polarisations. The film is free-standing and has that mean ε, and the sunlight is AM1.5G. The sphere is far smaller than the wavelength, and a value for a range is a mean over photon energy. The dip is the lowest clear local minimum from 390 to 750 nm, and its place is only rough.", "The lowest plasmon is taken as the first energy at which ε₁ rises through zero with an ε₂ under 2, or under 5 if that zero is sharp. The strongest peak of energy loss can lie far higher. Over 8 eV ε₁ often grazes zero, so the plasmon can be many eV wide, and another zero could have counted. Its energy hasn't been tested against measurement."], "structure": {"cell": {"a": 3.395, "c": 7.028}, "sites": [["Mg", "1a", 0, 0, 0], ["Hf", "2h", 0.5, 0.5, 0.2844], ["Mo", "1b", 0, 0, 0.5]], "relaxed_in": "r²SCAN", "starting_structure": "a calculated one from the Alexandria database"}, "values": {"unscreened_plasma_energy_of_free_electrons_eV": 3.79, "least_unscreened_plasma_energy_over_polarisations_eV": 3.45, "polarisation_of_plasmon_and_onset": "across c", "lowest_plasmon_eV": 14.19, "interband_onset_eV": null, "reflectance_percent": {"450 nm": 47, "550 nm": 48, "633 nm": 53, "650 nm": 54}, "permittivity_at_633_nm": {"ε1": 0.87, "ε2": 20}, "dip_in_reflectance": {"wavelength_nm": 490, "reflectance_percent": 44}, "interband_ε2": {"0.5 eV": 64, "0.75 eV": 30, "1 eV": 17, "1.25 eV": 21, "1.5 eV": 28, "2 eV": 19, "3 eV": 17, "5 eV": 9.5}, "colour_CIELAB": {"L*": 75, "a*": 4, "b*": 2, "C*": 4}, "sunlight_absorbed_by_an_opaque_piece_percent": 46, "daylight_through_a_10_nm_film_percent": 26, "width_of_hyperbolic_range_eV": 0.0, "absorption_of_a_small_sphere_in_water_um2_per_um3": {"400 to 700 nm": 13, "700 to 1350 nm": 5.2}, "mean_interband_ε2_from_800_to_2500_nm": 28}, "ground_state": {"method": "r²SCAN", "program": "dft", "energy_above_hull_meV_per_atom": 51, "magnetic_order": "none"}, "notes_on_the_results": {"notes": ["The free electrons' plasma energy is 3.79 eV (4.0 across c and 3.4 along c). The plasmon is given for light polarised across c, where the crystal conducts best. That polarisation's ε₁ first rises through zero at 0.97 eV, but with an ε₂ of 17 that is too damped to count as a plasmon. The lowest zero that is sharp, or has little loss, is the plasmon at 14.19 eV.", "Up to 8 eV, the mean ε₂ of the transitions between bands has local peaks of 28 at 1.6 eV and 20 at 3.5 eV. For light polarised across c, the ε₂ of the transitions between bands is already over 1 at 0.3 eV, the lowest energy that is looked at, so no onset is given. A clear window, in which it stays under 1 just above the plasmon, is looked for only where the plasmon lies under 5 eV.", "At 633 nm, by axis, ε is −0.73 + 20i across c and 4.1 + 19i along c. Depending on the polarisation, it reflects 54% across c and 50% along c, a contrast of 5 points by the unrounded values.", "The absorption of a small sphere of it in water has no strong, clear peak between 0.5 and 5 eV, but rises to 52 μm² per μm³ by 5 eV. The sphere's plasmon needs ε₁ near −3.5 and a small ε₂.", "From 1.80 eV to 2.01 eV, ε₁ is negative for one polarisation and positive for another, and that is the widest of several such stretches. But to count as hyperbolic it has to be larger in size than ε₂ in both, and no such range is 0.05 eV wide. Within that stretch it comes nearest at 1.92 eV, where ε is −0.99 + 21i across c and 4.4 + 19i along c."]}, "run_times": {"this_property": ["r²SCAN single point with independent-particle optics (4 atoms, 726 k-points, 363-point k-mesh for the optics, 78 bands, k·p interpolation between the k-points): 48 s on 4 vCPUs (AMD EPYC)."]}}